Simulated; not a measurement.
{"formula": "Ta2NbRu", "space_group": "P4/mmm", "property": "Bader charges", "method": {"name": "r²SCAN, with Bader's analysis of the density", "program": "our DFT code", "known_error": "In our tests on over 100 crystals, our DFT code's and VASP's mean charges of an element differed by 0.01 e in the median, and by about 0.3 e at most, in perchlorates, where our DFT code's match a calculation with all the electrons."}, "notes": ["A Bader charge is not an oxidation state: in a salt it's usually smaller, and in an alloy it also counts how the atoms share the space.", "Our own script averages the atoms' charges, and gives any maximum of the density on a bond between two like atoms of a non-metal or metalloid to those atoms.", "Electrons between the atoms, as in an electride, count as an atom's unless the density has a maximum there.", "The values leave out spin–orbit coupling."], "values": {"mean_charges_e": {"Ta": 0.63, "Nb": 0.19, "Ru": -1.45}, "mean_basin_volumes_Å3": {"Ta": 15.6, "Nb": 15.7, "Ru": 19.8}}, "structure": {"cell": {"a": 4.556, "c": 3.207}, "sites": [["Ta", "2e", 0, 0.5, 0.5], ["Nb", "1a", 0, 0, 0], ["Ru", "1c", 0.5, 0.5, 0]], "relaxed_in": "r²SCAN", "starting_structure": "a calculated one from the Open Quantum Materials Database"}, "ground_state": {"method": "r²SCAN", "program": "our DFT code", "energy_above_hull_meV_per_atom": 0, "magnetic_order": "none"}, "run_times": {"this_property": ["Our DFT code, r²SCAN single point with Bader charges (4 atoms, 3,146 k-points): 35 s on 4 vCPUs (Intel Xeon)."]}}